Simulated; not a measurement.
{"formula": "CrF4", "space_group": "I4_1md", "property": "effective masses", "method": {"name": "r²SCAN+U without spin–orbit coupling or phonons, as the bare bands' conductivity masses, averaged over each edge's carriers at 300 K", "program": "The DFT code and BoltzTraP2 26.3.1"}, "notes": ["A carrier's mass is the harmonic mean over directions.", "The distance to the next band is the least at one k-point, among the states within 0.1 eV of the edge.", "The moments are held in their order, which a real crystal may have lost at 300 K. Another order, even of nearly the same energy, can halve or double a heavy mass.", "Values are capped at 50 mₑ. A heavier mass is only rough, and the interpolation's noise can make it far too light.", "These masses can depend strongly on the U, and with the same U two codes differed by a quarter in one of our tests. Real carriers in such a crystal may hop as small polarons, which are left out.", "Coordinates of k are in the reciprocal axes of the conventional cell.", "The remaining notes are on the crystal's structure and ground state.", "In our tests on five chlorides and bromides, the gap in r²SCAN with a U was up to 1.5 eV too narrow. We have tested no fluoride, whose gap may be several eV too narrow.", "r²SCAN+U can choose the wrong magnetic order, or give one to a crystal that really has none."], "caution": "Some of these results are doubtful; see the notes after them.", "values": {"electron_mass_mₑ": 10, "electron_masses_by_direction_mₑ": {"in the ab plane": 6.7, "along c": "over 50"}, "electron_density_of_states_mass_mₑ": 21, "effective_density_of_conduction_states_at_300_K_per_cm3": 2.3e+21, "conduction_bottom_at": "Γ", "distance_to_the_next_conduction_band_of_its_spin_eV": 1.28, "hole_mass_mₑ": 9.4, "hole_masses_by_direction_mₑ": {"in the ab plane": 8.0, "along c": 14}, "hole_density_of_states_mass_mₑ": 8.2, "effective_density_of_valence_states_at_300_K_per_cm3": 5.9e+20, "valence_top_at": "zone-boundary point k = (1, 0, 0)", "distance_to_the_next_valence_band_of_its_spin_eV": 0.22}, "structure": {"cell": {"a": 6.328, "c": 5.967}, "sites": [["Cr", "4a", 0, 0, 0], ["F", "8b", 0, 0.1975, 0.2465], ["F", "8b", 0, 0.2071, 0.8168]], "relaxed_in": "r²SCAN+U (U = 1 eV on Cr)", "starting_structure": "a calculated one from the Open Quantum Materials Database"}, "ground_state": {"method": "r²SCAN+U", "program": "dft", "energy_above_hull_meV_per_atom": 12, "magnetic_order": "antiferromagnetic"}, "notes_on_the_results": {"notes": ["The conduction band comes within 0.02 eV of its bottom at the zone-boundary point k = (1, 0, 0) too.", "Electrons, whose edge lies at Γ: 6.74 mₑ in the ab plane and 270 along c, with a harmonic mean of 9.98. Their band comes within 0.02 eV of that edge at the zone-boundary point k = (1, 0, 0), where the gap counts as direct. Their density-of-states mass, with all bands and valleys, is 20.5 mₑ. At the edge's own wavevector, the next band of its spin lies 1.38 eV higher. Among the states within 0.1 eV of the edge, that vertical distance falls to about 1.28 eV.", "The gap of these bands, 1.29 eV, is well under HSE06's, 3.27, but HSE06 can overstate the gaps of such compounds, so either may be the nearer.", "The remaining notes are on the crystal's structure and ground state.", "The crystal's relaxation began in space group Fdd2 with 10 atoms in the primitive cell, and ended within 0.03 Å of the higher symmetry of space group I4_1md.", "The crystal lies 12 meV per atom above another structure of this formula, a measured one (COD 1535142) in space group C2/c."], "on_the_method": {"known_error": "We have no test on magnets or on bands as narrow as its electrons' and holes', whose masses depend strongly on the functional and the U, and whose real carriers often hop as small polarons."}}, "run_times": {"this_property": ["r²SCAN+U single point with band energies, 4 runs (10 atoms, 7×7×7 k-mesh, spin-polarised): from 15 s to 41 s (both of those: bands at 320 k-points) on 16 vCPUs, summing to 1.9 min.", "BoltzTraP2, band interpolation and Boltzmann transport (10 atoms, 6 bands, 413 irreducible k-points): 7 s on 4 vCPUs (AMD EPYC).", "Together these used 30 vCPU-minutes."]}}